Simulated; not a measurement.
{"formula": "Sc4Ir7Si6", "space_group": "Im-3m", "property": "Mössbauer parameters", "of": {"nucleus": "193Ir"}, "method": {"name": "r²SCAN", "program": "dft", "known_error": "These runs use's own PAW data, which differ from the ground state's."}, "notes": ["Spin–orbit coupling is left out, which can move the gradients at and beside Ir. In our tests it moved some heavy elements' by next to nothing, and Bi's in Bi₂Se₃ by over half.", "The line was fitted to shifts from −2.26 to +0.26 mm/s, so one outside that range may be further off."], "structure": {"cell": {"a": 8.023}, "sites": [["Sc", "8c", 0.25, 0.25, 0.25], ["Ir", "2a", 0, 0, 0], ["Ir", "12d", 0.25, 0, 0.5], ["Si", "12e", 0.3181, 0, 0]], "relaxed_in": "r²SCAN", "starting_structure": "a calculated one from the Materials Project"}, "values": {"sites": {"Ir1": {"isomer_shift_mm_per_s": -0.24, "quadrupole_splitting_mm_per_s": 0}, "Ir2": {"isomer_shift_mm_per_s": 0.27, "quadrupole_splitting_mm_per_s": 0.15, "Vzz_1e21_V_per_m2": 0.96, "asymmetry": 0, "Vzz_axis": "along ⟨100⟩"}}, "mean_isomer_shift_mm_per_s": 0.2}, "ground_state": {"method": "r²SCAN", "program": "dft", "energy_above_hull_meV_per_atom": 0, "magnetic_order": "none"}, "notes_on_the_results": {"notes": ["The parameters are for atoms at rest. Velocities are for the γ ray of 73 keV. The splitting has the sign of eQVzz, for the ground level's tabulated quadrupole moment Q of +751 mb (Stone, IAEA, INDC(NDS)-0833, 2021). A site's number counts its element's sites in the structure's order.", "By Löwdin's projections in the DFT code, Ir1's d orbitals hold 8.05 electrons; Ir2's d orbitals hold 8.08 electrons, and dxy + dx²−y² − (dxz + dyz)/2 − dz² is +0.16, with z along the axis of Vzz. These counts move charge from anions to cations, so they compare only between sites with like neighbours, and to about 0.03 electron. A positive imbalance makes Vzz more positive, but uneven p orbitals, which aren't counted, often outweigh it.", "The isomer shift is against Ir metal, from the density at the nucleus by a straight line that is fitted to the measured shifts of 7 sites. So few sites make the known error itself unsure, and five of them are complex ions, which we calculated in salts of our own choice."]}, "run_times": {"this_property": ["r²SCAN single point with electric field gradients (17 atoms, 9×9×9 k-mesh): 24 s on 4 vCPUs (Intel Xeon).", "r²SCAN single point with electric field gradients on a coarser k-mesh as a check (17 atoms, 7×7×7 k-mesh): 12 s on 4 vCPUs (Intel Xeon).", "r²SCAN single point (17 atoms, 7×7×7 k-mesh): 13 s on 4 vCPUs (AMD EPYC).", "Together these used 3.3 vCPU-minutes."]}}